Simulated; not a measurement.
{"formula": "LaNiC2", "space_group": "Amm2", "property": "cell", "units": {"volume": "Å³ per atom", "a": "Å", "b": "Å", "c": "Å"}, "notes": ["A calculated cell leaves out zero-point and thermal expansion, unless its method names them.", "The starting structure is a calculated one from the Materials Project, with 4 atoms in the primitive cell.", "A method without structure_from relaxed the crystal itself. Its time sums all of its runs on this crystal, with any search of magnetic orders. A method with structure_from starts from that ground state, whose runs its time leaves out, and so does one with relaxed_again_from, which then relaxes the crystal by its own method. Runs on elements and free atoms, which many crystals share, are mostly left out too. Machines differ, so like runs' times can differ severalfold. K-points are counted before symmetry."], "calculated": {"the local density approximation": [{"method": "LDA", "program": "our DFT code", "values": {"volume": 13.17, "a": 3.929, "b": 4.491, "c": 5.972}, "vCPU_hours": 0.17, "longest_run": "Our DFT code, LDA relaxation (4 atoms, 4,212 k-points, 5 steps): 12 s on 16 vCPUs (AMD EPYC)"}], "GGAs": [{"method": "AM05", "program": "VASP 6.6.1", "values": {"volume": 13.47, "a": 3.948, "b": 4.526, "c": 6.028}}, {"method": "BLYP", "program": "our DFT code", "values": {"volume": 14.74, "a": 4.079, "b": 4.612, "c": 6.267}, "vCPU_hours": 0.16, "longest_run": "Our DFT code, BLYP relaxation (4 atoms, 640 k-points, 6 steps): 17 s on 4 vCPUs (AMD EPYC)"}, {"method": "PBE", "program": "our DFT code", "values": {"volume": 14.01, "a": 4.002, "b": 4.567, "c": 6.132}, "vCPU_hours": 0.23, "longest_run": "Our DFT code, PBE relaxation (4 atoms, 4,032 k-points, 5 steps): 27 s on 16 vCPUs (Intel Xeon)"}, {"method": "PBEsol", "program": "our DFT code", "values": {"volume": 13.48, "a": 3.95, "b": 4.526, "c": 6.033}, "vCPU_hours": 0.16, "longest_run": "Our DFT code, PBEsol relaxation (4 atoms, 4,032 k-points, 6 steps): 14 s on 16 vCPUs (AMD EPYC)"}, {"method": "revPBE", "program": "our DFT code", "values": {"volume": 14.25, "a": 4.023, "b": 4.59, "c": 6.174}, "vCPU_hours": 0.18, "longest_run": "Our DFT code, revPBE relaxation (4 atoms, 640 k-points, 6 steps): 16 s on 4 vCPUs (AMD EPYC)"}, {"method": "RPBE", "program": "our DFT code", "values": {"volume": 14.34, "a": 4.031, "b": 4.598, "c": 6.19}, "vCPU_hours": 0.18, "longest_run": "Our DFT code, RPBE relaxation (4 atoms, 640 k-points, 6 steps): 17 s on 4 vCPUs (AMD EPYC)"}], "GGAs with dispersion forces": [{"method": "BEEF-vdW", "program": "VASP 6.6.1", "values": {"volume": 14.2, "a": 3.995, "b": 4.585, "c": 6.201}}, {"method": "optB86b-vdW", "program": "VASP 6.6.1", "values": {"volume": 13.77, "a": 3.96, "b": 4.549, "c": 6.113}}, {"method": "optB88-vdW", "program": "VASP 6.6.1", "values": {"volume": 14.0, "a": 3.983, "b": 4.564, "c": 6.163}}, {"method": "PBE+D3", "program": "our DFT code", "values": {"volume": 13.64, "a": 3.95, "b": 4.54, "c": 6.084}, "vCPU_hours": 0.2, "longest_run": "Our DFT code, PBE+D3 relaxation (4 atoms, 640 k-points, 5 steps): 17 s on 4 vCPUs (AMD EPYC)"}, {"method": "rev-vdW-DF2", "program": "VASP 6.6.1", "values": {"volume": 13.79, "a": 3.964, "b": 4.55, "c": 6.117}}, {"method": "revPBE+D3", "program": "our DFT code", "values": {"volume": 13.55, "a": 3.928, "b": 4.538, "c": 6.08}, "vCPU_hours": 0.16, "longest_run": "Our DFT code, revPBE+D3 relaxation (4 atoms, 640 k-points, 6 steps): 16 s on 4 vCPUs (AMD EPYC)"}, {"method": "rVV10", "program": "VASP 6.6.1", "values": {"volume": 14.35, "a": 4.026, "b": 4.586, "c": 6.216}}, {"method": "vdW-DF-cx", "program": "VASP 6.6.1", "values": {"volume": 13.6, "a": 3.943, "b": 4.538, "c": 6.079}}, {"method": "vdW-DF2", "program": "VASP 6.6.1", "values": {"volume": 15.15, "a": 4.091, "b": 4.643, "c": 6.381}}, {"method": "vdW-DF3-opt2", "program": "VASP 6.6.1", "values": {"volume": 13.74, "a": 3.959, "b": 4.545, "c": 6.107}}], "meta-GGAs": [{"method": "LAK", "program": "VASP 6.6.1", "values": {"volume": 14.46, "a": 4.051, "b": 4.58, "c": 6.234}}, {"method": "MS2", "program": "VASP 6.6.1", "values": {"volume": 13.7, "a": 3.976, "b": 4.493, "c": 6.133}}, {"method": "revTPSS", "program": "VASP 6.6.1", "values": {"volume": 13.71, "a": 3.958, "b": 4.538, "c": 6.106}}, {"method": "r²SCAN", "program": "our DFT code", "values": {"volume": 13.91, "a": 4.012, "b": 4.535, "c": 6.115}, "vCPU_hours": 0.25, "longest_run": "Our DFT code, r²SCAN single point (8 atoms, 288 k-points, spin-polarised, light settings): 18 s on 4 vCPUs (AMD EPYC)"}, {"method": "r²SCAN", "program": "VASP 6.6.1", "values": {"volume": 13.9, "a": 4.01, "b": 4.535, "c": 6.115}}, {"method": "r²SCAN+D3", "program": "our DFT code", "values": {"volume": 13.73, "a": 3.987, "b": 4.523, "c": 6.093}, "vCPU_hours": 0.24, "longest_run": "Our DFT code, r²SCAN+D3 relaxation (4 atoms, 4,032 k-points, 5 steps): 16 s on 16 vCPUs (AMD EPYC)"}, {"method": "r²SCAN+D4", "program": "our DFT code", "values": {"volume": 13.79, "a": 3.993, "b": 4.528, "c": 6.101}, "vCPU_hours": 0.21, "longest_run": "Our DFT code, r²SCAN+D4 relaxation (4 atoms, 4,032 k-points, 4 steps): 18 s on 16 vCPUs (AMD EPYC)"}, {"method": "r²SCAN+rVV10", "program": "our DFT code", "values": {"volume": 13.78, "a": 3.992, "b": 4.526, "c": 6.099}, "vCPU_hours": 0.23, "longest_run": "Our DFT code, r²SCAN+rVV10 relaxation (4 atoms, 4,032 k-points, 5 steps): 15 s on 16 vCPUs (AMD EPYC)"}], "hybrid functionals": [{"method": "B3LYP", "program": "our DFT code", "values": {"volume": 14.41, "a": 4.029, "b": 4.576, "c": 6.253}, "vCPU_hours": 4.2, "longest_run": "Our DFT code, B3LYP relaxation (4 atoms, 384 k-points, 9 steps): 5.5 min on 16 vCPUs (AMD EPYC)"}, {"method": "HSE06", "program": "our DFT code", "values": {"volume": 13.79, "a": 3.963, "b": 4.529, "c": 6.144}, "vCPU_hours": 3.6, "longest_run": "Our DFT code, HSE06 single point (4 atoms, 384 k-points, spin-polarised): 4.4 min on 16 vCPUs (AMD EPYC)"}, {"method": "HSE06+D3", "program": "our DFT code", "values": {"volume": 13.3, "a": 3.896, "b": 4.494, "c": 6.077}, "vCPU_hours": 2.9, "longest_run": "Our DFT code, HSE06+D3 relaxation (4 atoms, 384 k-points, 6 steps): 3.0 min on 16 vCPUs (AMD EPYC)"}, {"method": "HSEsol", "program": "our DFT code", "values": {"volume": 13.45, "a": 3.935, "b": 4.5, "c": 6.077}, "vCPU_hours": 2.9, "longest_run": "Our DFT code, HSEsol relaxation (4 atoms, 384 k-points, 6 steps): 5.8 min on 16 vCPUs (Intel Xeon)"}, {"method": "PBE0", "program": "our DFT code", "values": {"volume": 13.81, "a": 3.962, "b": 4.53, "c": 6.154}, "vCPU_hours": 3.6, "longest_run": "Our DFT code, PBE0 single point (4 atoms, 384 k-points, spin-polarised): 4.9 min on 16 vCPUs (Intel Xeon)"}, {"method": "r²SCAN0", "program": "our DFT code", "values": {"volume": 13.79, "a": 3.973, "b": 4.512, "c": 6.156}, "vCPU_hours": 5.5, "longest_run": "Our DFT code, r²SCAN0 relaxation (4 atoms, 384 k-points, 6 steps): 8.9 min on 16 vCPUs (AMD EPYC)"}, {"method": "r²SCANh", "program": "our DFT code", "values": {"volume": 13.86, "a": 3.999, "b": 4.524, "c": 6.126}, "vCPU_hours": 3.3, "longest_run": "Our DFT code, r²SCANh relaxation (4 atoms, 384 k-points, 7 steps): 4.9 min on 16 vCPUs (AMD EPYC)"}]}, "without_a_value": [{"methods": ["SCAN in VASP"], "why": "Our set-up doesn't run it."}, {"methods": ["PBE+U in our DFT code"], "why": "Our set-up doesn't run it: PBE+U's Hubbard U and elements' energies were fitted to oxides, and don't hold in an alloy."}, {"methods": ["OFR2 in VASP"], "why": "Our set-up doesn't run it."}]}